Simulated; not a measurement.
{"formula": "CaNi2GeSi", "space_group": "I4mm", "property": "plasma frequency and Fermi velocity", "method": {"name": "r²SCAN", "program": "The DFT code and BoltzTraP2 26.3.1", "known_error": "In our tests on 28 metals, its plasma frequencies missed the measured ones by 13% in the median and were mostly too high, most of all in the magnets Fe and FeSn, at 1.7 and 2.6 times the measured."}, "notes": ["BoltzTraP2 interpolated the bands from 264 irreducible k-points. The sums over the Fermi surface are at 300 K, without spin–orbit coupling. The plasma frequency is Drude's, unscreened. All electrons are taken to have one mean free path λ, which isn't calculated. Correlations that make electrons heavier are left out."], "structure": {"cell": {"a": 3.996, "c": 9.844}, "sites": [["Ca", "2a", 0, 0, 0], ["Ni", "4b", 0, 0.5, 0.2451], ["Ge", "2a", 0, 0, 0.372], ["Si", "2a", 0, 0, 0.6341]], "relaxed_in": "r²SCAN", "starting_structure": "a calculated one from the Open Quantum Materials Database"}, "values": {"plasma_frequency_eV": 5.29, "rms_fermi_velocity_1e5_m_per_s": 5.44, "resistivity_times_mean_free_path_1e-16_ohm_m2": 9.84, "lowest_plasma_frequency_eV": 5.29, "highest_plasma_frequency_eV": 5.3, "resistivity_times_mean_free_path_along_best_axis_1e-16_ohm_m2": 9.13, "resistivity_times_mean_free_path_along_worst_axis_1e-16_ohm_m2": 11.6}, "ground_state": {"method": "r²SCAN", "program": "dft", "energy_above_hull_meV_per_atom": 14, "magnetic_order": "none"}, "notes_on_the_results": {"notes": ["The plasma frequency is 5.30 eV in the ab plane and 5.29 along c, with a root mean square of 5.29. On their own k-mesh, these sums have 0.57 states per eV and atom at the Fermi level.", "The resistivity times λ is 9.13 × 10⁻¹⁶ Ω m² in the ab plane and 11.6 along c, with a harmonic mean of 9.84."]}, "run_times": {"this_property": ["r²SCAN single point with band energies, 3 runs (5 atoms, 576 k-points): from 12 s (bands at 100 k-points) to 22 s (bands at 264 k-points) on 4 vCPUs (AMD EPYC), summing to 55 s.", "BoltzTraP2, band interpolation and Boltzmann transport, 2 runs (5 atoms, 4 bands): 6 s (100 irreducible k-points) and 8 s (264 irreducible k-points) on 4 vCPUs (AMD EPYC).", "Together these used 4.6 vCPU-minutes."]}}